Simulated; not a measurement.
{"formula": "Ga2CrTe4", "space_group": "P-3m1", "property": "one free layer's structure and bands, and the energy to peel it off the crystal", "method": {"name": "r²SCAN+rVV10", "program": "dft", "known_error": "Layers with moments or a Hubbard U are all but untested against measurement, and in our tests of r²SCAN+rVV10 on others its exfoliation energies lay within the wide scatter of measurements for three crystals and 35% under the one measurement for a fourth, and of gapless layers only graphene has been compared, whose work function it put 0.3 eV too low."}, "notes": ["The layer's values leave out spin–orbit coupling.", "The free layer keeps the order of spins that it has within the crystal, and no other was tried.", "r²SCAN can give a metal moments that the real one lacks, so the layer's may be false, and so may the bands that it has with them.", "The shortest contact between the crystal's layers is Te–Te.", "The layer was relaxed with about 14 Å of vacuum between its images, keeping its symmetry, and wasn't tested for distortions or unstable vibrations. Its cell is converged to about 0.3% by its stress, with any steps made between relaxations in fixed cells.", "The space group and the ground state are the bulk crystal's, as are the sizes of the errors in the later notes, though their warnings about the method hold for the layer too.", "The remaining notes are on the crystal's structure and ground state.", "r²SCAN+rVV10 can give a metal moments that are too large, or that the real one lacks, and can choose the wrong order."], "caution": "The crystal's structure or ground state is in some doubt; see the notes after the results.", "values": {"exfoliation_energy_meV_per_Å2": 18.3, "exfoliation_energy_meV_per_atom": 39, "layer_band_gap_eV": 0.0, "layer_states_at_fermi_level_per_eV_per_atom": 0.38, "layer_work_function_eV": 3.81, "layer_magnetic_order": "ferromagnetic", "layer_net_moment_μB_per_formula_unit": 3.85, "layer_thickness_between_outermost_nuclei_Å": 10.47, "layer_strain_when_freed_percent": 0.0, "layer_spacing_in_the_crystal_Å": 13.87, "shortest_contact_between_layers_Å": 4.13}, "structure": {"free_layer": {"layer_group_in_its_standard_setting": "p-3m1", "cell": {"a": 4.144, "b": 4.144, "gamma": 120.0}, "columns": ["element", "x", "y", "height_Å", "moment_within_its_sphere_μB"], "atoms": [["Ga", 0.3333, 0.6667, -4.027, 0.03], ["Ga", 0.6667, 0.3333, 4.027, 0.03], ["Cr", 0.0, 0.0, 0.0, 3.64], ["Te", 0.6667, 0.3333, -5.237, 0.02], ["Te", 0.3333, 0.6667, -1.434, -0.09], ["Te", 0.6667, 0.3333, 1.434, -0.09], ["Te", 0.3333, 0.6667, 5.237, 0.02]], "relaxed_in": "r²SCAN+rVV10"}, "bulk_crystal": {"cell": {"a": 4.144, "c": 13.867}, "sites": [["Ga", "2d", "1/3", "2/3", 0.2912], ["Cr", "1a", 0, 0, 0], ["Te", "2d", "1/3", "2/3", 0.1031], ["Te", "2d", "1/3", "2/3", 0.6215]], "relaxed_in": "r²SCAN+rVV10", "starting_structure": "a calculated one, made by putting other elements into a structure from the Materials Project or the Crystallography Open Database and relaxing it with the learned potential PET-OMat"}}, "ground_state": {"method": "r²SCAN+rVV10", "program": "dft", "energy_above_hull_meV_per_atom": 43, "magnetic_order": "ferromagnetic", "kind_of_order_is_decided_in_this_method": false}, "notes_on_the_results": {"notes": ["The remaining notes are on the crystal's structure and ground state.", "The magnetic order is undecided, since the lowest states are too close to rank with confidence."]}, "run_times": {"this_property": ["r²SCAN+rVV10 single point, 6 runs (7 atoms, spin-polarised): from 9 s (196 k-points, cell with vacuum) to 42 s (980 k-points) on 16 vCPUs (AMD EPYC), summing to 1.9 min.", "r²SCAN+rVV10 relaxation in a fixed cell, 2 runs (7 atoms, 196 k-points, spin-polarised, cell with vacuum): 11 s (4 steps) and 14 s (5 steps) on 16 vCPUs (AMD EPYC).", "r²SCAN+rVV10 single point with band energies, 2 runs (7 atoms, 196 k-points, spin-polarised, cell with vacuum): 17 s (bands at 49 k-points) and 24 s (bands at 100 k-points) on 16 vCPUs (AMD EPYC).", "Together these used 49 vCPU-minutes."]}}